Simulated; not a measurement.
{"formula": "Tl4CdV5O15Cl", "space_group": "P4", "property": "orbital make-up of the electronic states", "method": {"name": "r²SCAN, with Löwdin's projections of the states", "program": "our DFT code", "known_error": "In our tests on 61 crystals, our DFT code and VASP agreed within 0.05 eV on a centre and 1 point on a share nine times in ten, but another choice of orbitals often changes a share by 10 to 60% of itself, and typically moves a centre by 0.1 eV, or by 0.3 for an early metal's d and 0.7 for a metal's p."}, "notes": ["Our DFT code projects the states on free atoms' orbitals, made orthogonal by Löwdin's method, and our own script averages over energy, so counts and shares are approximate.", "A shell's centre is the mean energy of the middle 80% of its filled states, over all its element's atoms, and its marks are the means around their 10% and 90% points. Its count includes its share of the bonds, so a formally empty shell has one too.", "What a shell has below the lowest energy that is counted, as in the 2s bands of N, O and F, is left out, so its count can be short.", "In our tests against measurement (in arXiv:1505.05245 and arXiv:2007.11150), r²SCAN put the d states of Zn and Cd 1.6 to 3.2 eV too high.", "Energies are from the valence-band top, and states are counted down to −12 eV, or −17 for Tl 6s and Cd 4d. A shell may have gaps between its marks, so its centre is a mean and needn't be a level. Weight in a distant band can pull a mark far out, and the centre too.", "The shares of the highest filled and the lowest empty state are means over any states that are degenerate with them. Those within 0.3 eV can differ, since a flatter band nearby can outweigh that state.", "The rest of the states lies in shells that aren't named, such as most elements' outer s, or in no orbital, as between the atoms. Most metals' empty p shells aren't projected on, so their neighbours' counts and shares take in part of that weight.", "These states are calculated without spin–orbit coupling, which would split Tl 6p.", "The remaining notes are on the crystal's structure and ground state.", "In our tests on thirteen oxides of pentavalent V, the gap in r²SCAN was from 13% narrower than the measured one to 30% wider, and more often wider."], "values": {"filled_shells": {"Tl 6s": {"electrons_per_atom": 1.9, "centre_eV": -2.36, "lower_mark_eV": -4.5, "upper_mark_eV": -0.3}, "Tl 6p": {"electrons_per_atom": 0.5, "centre_eV": -2.61, "lower_mark_eV": -4.1, "upper_mark_eV": -0.9}, "Cd 4d": {"electrons_per_atom": 9.9, "centre_eV": -6.32, "lower_mark_eV": -6.6, "upper_mark_eV": -4.6}, "V 3d": {"electrons_per_atom": 2.9, "centre_eV": -3.46, "lower_mark_eV": -4.6, "upper_mark_eV": -1.8}, "O 2p": {"electrons_per_atom": 4.8, "centre_eV": -2.46, "lower_mark_eV": -4.4, "upper_mark_eV": -0.8}, "Cl 3p": {"electrons_per_atom": 5.6, "centre_eV": -1.42, "lower_mark_eV": -3.5, "upper_mark_eV": -0.5}}, "shares_within_0.3_eV_of_the_valence_band_top_percent": {"O 2p": 53, "Tl 6s": 30, "Cl 3p": 9, "V 3d": 4, "Tl 6p": 1, "Cd 4d": 1, "the rest": 2}, "shares_within_0.3_eV_of_the_conduction_band_bottom_percent": {"V 3d": 80, "O 2p": 16, "Tl 6p": 1, "the rest": 2}, "shares_of_the_highest_filled_state_percent": {"O 2p": 50, "Tl 6s": 35, "Cl 3p": 9, "V 3d": 3, "Tl 6p": 1, "the rest": 2}, "shares_of_the_lowest_empty_state_percent": {"V 3d": 81, "O 2p": 15, "Tl 6p": 2, "the rest": 2}}, "structure": {"cell": {"a": 9.127, "c": 5.489}, "sites": [["Tl", "4d", 0.163, 0.3167, 0], ["Cd", "1a", 0, 0, 0.5828], ["V", "1b", 0.5, 0.5, 0.541], ["V", "4d", 0.1431, 0.6199, 0.5216], ["O", "1b", 0.5, 0.5, 0.2533], ["O", "2c", 0, 0.5, 0.6265], ["O", "4d", 0.1168, 0.7874, 0.6409], ["O", "4d", 0.1425, 0.6278, 0.224], ["O", "4d", 0.3092, 0.5516, 0.6317], ["Cl", "1a", 0, 0, 0.1105]], "relaxed_in": "r²SCAN", "starting_structure": "a measured one from the Crystallography Open Database"}, "ground_state": {"method": "r²SCAN", "program": "our DFT code", "energy_above_hull_meV_per_atom": 0, "magnetic_order": "none"}, "run_times": {"this_property": ["Our DFT code, r²SCAN single point with density of states (26 atoms, 45 k-points, 360-point k-mesh for the density of states): 63 s on 16 vCPUs (AMD EPYC)."]}}